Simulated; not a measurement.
{"formula": "Ca5Au3", "space_group": "P6_3/mcm", "property": "Bader charges", "method": {"name": "r²SCAN, with Bader's analysis of the density", "program": "our DFT code", "known_error": "In our tests on over 100 crystals, our DFT code's and VASP's mean charges of an element differed by 0.01 e in the median, and by about 0.3 e at most, in perchlorates, where our DFT code's match a calculation with all the electrons."}, "notes": ["A Bader charge is not an oxidation state: in a salt it's usually smaller, and in an alloy it also counts how the atoms share the space.", "Our own script averages the atoms' charges, and gives any maximum of the density on a bond between two like atoms of a non-metal or metalloid to those atoms.", "Electrons between the atoms, as in an electride, count as an atom's unless the density has a maximum there.", "The values leave out spin–orbit coupling."], "structure": {"cell": {"a": 8.817, "c": 6.622}, "sites": [["Ca", "4d", "1/3", "2/3", 0], ["Ca", "6g", 0.2593, 0, 0.25], ["Au", "6g", 0.6098, 0, 0.25]], "relaxed_in": "r²SCAN", "starting_structure": "a calculated one from the Alexandria database"}, "values": {"mean_charges_e": {"Ca": 1.29, "Au": -2.15}, "mean_basin_volumes_Å3": {"Ca": 16.8, "Au": 46.3}}, "ground_state": {"method": "r²SCAN", "program": "our DFT code", "energy_above_hull_meV_per_atom": 28, "magnetic_order": "none"}, "notes_on_the_results": {"notes": ["The remaining notes are on the crystal's structure and ground state.", "The crystal lies 28 meV per atom above another structure of this formula, a measured one (COD 1510483) in space group I4/mcm."]}, "run_times": {"this_property": ["Our DFT code, r²SCAN single point with Bader charges (16 atoms, 288 k-points): 19 s on 16 vCPUs (Intel Xeon)."]}}